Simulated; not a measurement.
{"material": "AlN with Gd on 8.33% of the cation sites, as a (0001) film at -2% biaxial strain", "series": ["AlN with 4 X on cation sites, in a cell of 48 formula units, as a film at -2% strain: the element X changes", "AlN with 4 Gd on cation sites, in a cell of 48 formula units, as a film: the strain changes", "AlN with n Gd on cation sites, in a cell of 48 formula units, as a film at -2% strain: the number n changes"], "method": "Plane-wave PAW DFT in our DFT code, with static nuclei, in a neutral periodic cell of 48 formula units, Al44Gd4N48. Structures were searched with the learned potential PET-MAD, which also proposed the steps, and relaxed on r²SCAN+rVV10's forces at the k-point (¼, ¼, ¼). Values in r²SCAN, PBEsol and LDA are each relaxed again in that functional, on its own lattice, and HSE06's are single points on the r²SCAN+rVV10 structures. Energies, gaps and charges are taken on four k-points that include Γ, after a search for lower electronic states, which also tries spin in the main method, and in the others if the gap is narrow. A gap is between the last filled and the first empty level there, a defect's included. The smooth cutoff is centred at 570 eV, or 510 eV in HSE06. The film is a bulk cell with no surfaces, whose plane is held at this strain from the same composition's stress-free wurtzite phase (positive is tensile). Its height is free. The cations are in one fixed quasi-random arrangement. The 4f shell of Gd is held in the core. Coordinations are Hoppe's effective ones, with their weighted bond lengths. The dopants' and vacancies' sites aren't searched again in the reversed state, so it can differ in energy. Uniform reversal is a climbing elastic band on which the columns of atoms along c are held in step. The atoms are otherwise free. A barrier is its top over the starting state. That top wasn't tested for a second unstable direction, so a lower way may lie beside it. The polarisation is half the charge that a reversal moves along c, by Berry phases. Those phases, and the images' and the reversed state's energies, are at (¼, ¼, ¼). The steepest slope is the field along c at which the band's own path would run downhill throughout. Nothing is relaxed in a field, so it only estimates the intrinsic coercive field. Real films switch by nuclei and moving walls, at lower fields. The free path holds no atoms, and its barrier depends on the cell's size. It was searched with PET-MAD, on which its way between the saddles rests. The other methods have only the saddle that is highest in the main one.", "known_errors": ["The checks against measurements give mean differences, for r²SCAN+rVV10 unless another method is named. Our marks were set beforehand. A value's is in brackets, and changes between compositions or stresses have to be within 50% of their size, with 80% going the right way.", "The polarisation, against the remanent one of AlScN, AlBN, AlYN, AlGdN, GaScN and ZnMgO films: 7% off on 15 values (mark 10%); the changes are 37% off; 6 of 6 go the right way. This met our marks.", "The steepest slope of a uniform reversal's energy against its polarisation, in stress-free cells, against alloy films' coercive fields: 4.0 times as large on 9 values (mark 50%). This missed our marks. In clamped AlScN it's 6 times. Films switch by nuclei and moving walls.", "That slope's relative changes, against those of coercive fields: the changes are 39% off; 12 of 14 go the right way. This met our marks.", "Barriers have no measured values. Other dopants weren't checked, nor the effects of vacancies.", "VASP's r²SCAN+rVV10 differs by 1% on 6 barriers (of 228 meV per formula unit on average).", "In undoped crystals, on 24 barriers (of 409 meV per formula unit on average), the differences from the RPA are 3% for r²SCAN+rVV10, 4% for r²SCAN, 8% for PBEsol, 4% for LDA and 2% for HSE06.", "The free path is searched twice, the second time harder, and the lower sound one is kept. ", "Our DFT code warns that the Berry phases' mesh is coarse, but 2×2×4 k-points changed 7 polarisations by 0.2% at most.", "Another quasi-random arrangement of the dopants changed 12 uniform barriers by 4% on average, and 19 meV per formula unit at most."], "starting_state": {"r²SCAN+rVV10": {"a_A": 3.105, "c_A": 5.103, "c_over_a": 1.643, "mean_u": 0.3776, "least_and_most_buckling_of_a_column_A": [0.45, 0.7], "volume_per_cation_site_A3": 21.31, "by_element": {"Al": {"coordination": 4.0, "bond_A": 1.882, "bader_charge_e": 2.5}, "Gd": {"coordination": 4.0, "bond_A": 2.196, "bader_charge_e": 1.85}, "N": {"coordination": 3.8, "bond_A": 1.889, "bader_charge_e": -2.44}}, "mean_stress_in_the_plane_GPa": -8.9}, "gap_eV": {"r²SCAN+rVV10": 4.2, "HSE06": 4.96}}, "uniform_reversal": {"by the layered hexagonal structure": {"motion": "Each buckled layer flattens, and buckles the other way.", "barrier_meV_per_formula_unit": {"r²SCAN+rVV10": 581.9, "r²SCAN": 579.5, "PBEsol": 541.1, "LDA": 558.3, "HSE06": 574.6}, "polarisation_uC_per_cm2": {"r²SCAN+rVV10": 137.3, "r²SCAN": 136.9, "PBEsol": 136.5, "LDA": 138.8}, "steepest_slope_as_a_field_there_and_back_MV_per_cm": {"r²SCAN+rVV10": [46.3, 46.2], "r²SCAN": [46.7, 46.4], "PBEsol": [42.7, 42.6], "LDA": [44.3, 44.2]}, "reversed_state's_energy_meV_per_formula_unit": {"r²SCAN+rVV10": 0.8, "r²SCAN": 0.8, "PBEsol": 0.7, "LDA": 0.7}, "r²SCAN+rVV10": {"anions'_mean_travel_against_the_cations_A": 1.249, "effective_charge_of_an_anion_over_that_travel_e": -2.92, "images": {"charge_switched_uC_per_cm2": [0.0, 6.0, 19.6, 41.7, 71.0, 103.3, 137.3, 171.5, 204.1, 233.9, 256.0, 269.0, 274.6], "energy_meV_per_formula_unit": [0.0, 18.8, 85.6, 212.8, 386.1, 527.6, 581.9, 527.2, 383.8, 207.7, 82.1, 18.5, 0.8], "largest_force_left_eV_per_A": 0.04}}, "top": {"r²SCAN+rVV10": {"a_A": 3.105, "c_A": 4.728, "c_over_a": 1.522, "mean_u": 0.5, "least_and_most_buckling_of_a_column_A": [-0.01, 0.01], "volume_per_cation_site_A3": 19.74, "by_element": {"Al": {"coordination": 3.2, "bond_A": 1.784, "bader_charge_e": 2.52}, "Gd": {"coordination": 4.0, "bond_A": 2.141, "bader_charge_e": 1.83}, "N": {"coordination": 3.1, "bond_A": 1.786, "bader_charge_e": -2.46}}, "mean_stress_in_the_plane_GPa": -43.0}, "gap_eV": {"r²SCAN+rVV10": 3.1, "HSE06": 3.8}}}}, "lowest_free_path_found": {"search": "PET-MAD relaxed 10 paths, towards 1 reversed state. The one that was kept, by its r²SCAN+rVV10 top, began as the route by the layered hexagonal structure, taken by single columns. It has 23 high summits in PET-MAD, of which r²SCAN+rVV10 refined 3.", "barrier_meV_per_formula_unit": {"r²SCAN+rVV10": 72.0, "r²SCAN": 68.1, "PBEsol": 72.3, "LDA": 75.4, "HSE06": 68.1}, "r²SCAN+rVV10": {"barrier_eV_per_cell": 3.46, "barrier_over_the_lowest_uniform_one": 0.12, "columns_at_the_top": {"under a fifth of the way": 5, "on their way": 1, "over four fifths of the way": 18}}, "top": {"r²SCAN+rVV10": {"a_A": 3.105, "c_A": 5.188, "c_over_a": 1.671, "mean_u": 0.5686, "least_and_most_buckling_of_a_column_A": [-0.72, 0.76], "volume_per_cation_site_A3": 21.66, "by_element": {"Al": {"coordination": 3.9, "bond_A": 1.873, "bader_charge_e": 2.5}, "Gd": {"coordination": 4.1, "bond_A": 2.221, "bader_charge_e": 1.87}, "N": {"coordination": 3.7, "bond_A": 1.879, "bader_charge_e": -2.45}}, "mean_stress_in_the_plane_GPa": -9.8}, "gap_eV": {"r²SCAN+rVV10": 3.75, "HSE06": 4.52}}}, "changes": {"from": "AlN with Gd on 8.33% of the cation sites, as a (0001) film at 0% biaxial strain", "the barrier to uniform reversal by the layered hexagonal structure, in meV per formula unit": {"r²SCAN+rVV10": 157.2, "r²SCAN": 151.3, "PBEsol": 157.5, "LDA": 165.4, "HSE06": 154.1, "methods_agree_on_the_sign": "yes"}, "the barrier on the lowest free path found, in meV per formula unit": {"r²SCAN+rVV10": 0.3, "r²SCAN": -0.3, "PBEsol": 1.7, "LDA": 2.0, "HSE06": -0.2, "methods_agree_on_the_sign": "too close to tell"}, "the polarisation that reverses by the layered hexagonal structure, in μC/cm²": {"r²SCAN+rVV10": 10.0, "r²SCAN": 9.8, "PBEsol": 10.3, "LDA": 10.6, "methods_agree_on_the_sign": "yes"}}, "r²SCAN+rVV10_structure_at_the_top_by_the_layered_hexagonal_structure": {"cell_A": [[9.316, 0.0, 0.0], [0.0, 10.757, 0.0], [0.0, 0.0, 9.455]], "fractional_positions": {"Al": "0.0001 0.0017 0.9774; 0.1653 0.2516 0.9718; 0.0043 0.1691 0.2093; 0.1629 0.4202 0.1993; 0.9900 0.0036 0.4602; 0.1593 0.2520 0.4644; 0.0003 0.1687 0.7281; 0.1610 0.4151 0.7331; 0.9989 0.5004 0.9593; 0.1612 0.7508 0.9686; 0.0029 0.6643 0.2127; 0.1625 0.9130 0.2073; 0.9882 0.4992 0.4820; 0.1548 0.7505 0.4709; 0.0001 0.6641 0.7306; 0.1586 0.9166 0.7290; 0.3303 0.9980 0.9709; 0.5022 0.2457 0.9862; 0.3280 0.1685 0.1983; 0.4999 0.4106 0.2110; 0.5093 0.2454 0.4444; 0.3279 0.1599 0.7414; 0.3338 0.5004 0.9663; 0.5009 0.7526 0.9532; 0.3283 0.6698 0.1933; 0.4974 0.9243 0.2065; 0.5058 0.7530 0.4946; 0.3267 0.6755 0.7431; 0.5023 0.9209 0.7366; 0.6700 0.9981 0.9648; 0.8345 0.2465 0.9785; 0.6708 0.1622 0.2068; 0.8393 0.4111 0.1990; 0.6776 0.0018 0.4776; 0.8350 0.2496 0.4572; 0.6748 0.1581 0.7291; 0.8378 0.4111 0.7404; 0.6683 0.4984 0.9690; 0.8345 0.7513 0.9582; 0.8374 0.9223 0.2140; 0.6793 0.4984 0.4692; 0.8373 0.7527 0.4913; 0.6709 0.6701 0.7274; 0.8407 0.9185 0.7292", "Gd": "0.3317 0.0001 0.4702; 0.5021 0.4051 0.7108; 0.3281 0.5074 0.4625; 0.6656 0.6708 0.2263", "N": "0.0011 0.0058 0.2083; 0.1661 0.2547 0.2027; 0.9994 0.1656 0.4690; 0.1381 0.4100 0.4617; 0.0014 0.0049 0.7294; 0.1679 0.2504 0.7332; 0.0006 0.1674 0.9684; 0.1663 0.4185 0.9722; 0.9972 0.5014 0.2081; 0.1637 0.7465 0.2024; 0.9975 0.6612 0.4842; 0.1358 0.9080 0.4561; 0.9983 0.4976 0.7329; 0.1599 0.7544 0.7371; 0.9964 0.6655 0.9591; 0.1645 0.9168 0.9810; 0.3288 0.0034 0.2111; 0.4997 0.2432 0.2057; 0.3331 0.1973 0.4661; 0.5265 0.4080 0.4514; 0.3265 0.9938 0.7303; 0.5019 0.2131 0.7230; 0.3318 0.1656 0.9733; 0.4978 0.4126 0.9690; 0.3349 0.5019 0.2054; 0.4738 0.7661 0.2125; 0.3311 0.7020 0.4763; 0.5288 0.9108 0.4841; 0.3112 0.5128 0.7255; 0.5009 0.7507 0.7351; 0.3324 0.6685 0.9619; 0.4994 0.9199 0.9587; 0.6677 0.9962 0.2066; 0.8371 0.2465 0.2156; 0.6725 0.1629 0.4552; 0.8333 0.4119 0.4714; 0.6741 0.9952 0.7360; 0.8324 0.2477 0.7202; 0.6698 0.1644 0.9808; 0.8367 0.4113 0.9679; 0.6693 0.4773 0.1937; 0.8598 0.7640 0.2301; 0.6687 0.6631 0.4857; 0.8345 0.9167 0.4773; 0.6888 0.5092 0.7432; 0.8367 0.7532 0.7188; 0.6677 0.6693 0.9671; 0.8367 0.9156 0.9663"}}, "run_times": ["one route's r²SCAN+rVV10 relaxations and elastic bands in our DFT code, with starts and steps from PET-MAD (96 atoms): 713 s on 8 vCPUs (AMD EPYC).", "a search for paths with PET-MAD, and its r²SCAN+rVV10 saddles in our DFT code, 2 runs (96 atoms): 3,694 to 5,691 s each on 16 vCPUs (Intel Xeon).", "r²SCAN+rVV10 single points in our DFT code, with a search for lower electronic states and Bader charges (96 atoms): 812 s on 8 vCPUs (Intel Xeon).", "the phases, bands and saddle relaxed again in r²SCAN, in our DFT code, with steps from PET-MAD (96 atoms): 769 s on 8 vCPUs (AMD EPYC).", "r²SCAN single points in our DFT code, with a search for lower electronic states (96 atoms): 112 s on 8 vCPUs (AMD EPYC).", "the phases, bands and saddle relaxed again in PBEsol, in our DFT code, with steps from PET-MAD (96 atoms): 558 s on 8 vCPUs (AMD EPYC).", "PBEsol single points in our DFT code, with a search for lower electronic states (96 atoms): 75 s on 8 vCPUs (AMD EPYC).", "the phases, bands and saddle relaxed again in LDA, in our DFT code, with steps from PET-MAD (96 atoms): 323 s on 8 vCPUs (AMD EPYC).", "LDA single points in our DFT code, with a search for lower electronic states (96 atoms): 127 s on 8 vCPUs (Intel Xeon).", "HSE06 single points in our DFT code, with a search for lower electronic states (96 atoms): 770 s on 16 vCPUs (Intel Xeon).", "r²SCAN+rVV10 single points in our DFT code, with a search for lower electronic states and Berry phases (96 atoms): 295 s on 8 vCPUs (AMD EPYC).", "r²SCAN single points in our DFT code, with a search for lower electronic states and Berry phases (96 atoms): 292 s on 8 vCPUs (AMD EPYC).", "PBEsol single points in our DFT code, with a search for lower electronic states and Berry phases (96 atoms): 326 s on 8 vCPUs (AMD EPYC).", "LDA single points in our DFT code, with a search for lower electronic states and Berry phases (96 atoms): 737 s on 8 vCPUs (Intel Xeon)."]}